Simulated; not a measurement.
{"material": "bilayer WCu₂Te₄", "family": "van der Waals bilayers", "design": {"layer": "WCu2Te4"}, "joint": "bilayer WCu₂Te₄", "method": "Two layers in vacuum, at 0 K, with their atoms and lattice relaxed in r²SCAN+rVV10 (PAW, 500 eV, and 700 eV for the lattice). They are also pressed up to 1.2 Å closer and relaxed again, and the lower minimum is kept. Stiffnesses are those between the layers' centres of mass, with each plane of atoms free to move as a whole, and that for shear is the mean of two directions. The parted layers keep the joint's lattice. Where a crystal has two unlike gaps that alternate, only one is calculated. Band gaps are found on a k-mesh, where any spin–orbit shift is r²SCAN's, and any shift to HSE06 is interpolated from a mesh that may be coarser. Energies and forces have no spin–orbit coupling or dipole correction. No other stacking, magnetic order or charge-density wave is sought.", "check_against_measurements": {"summary": "Against the shear modes of few-layer graphene, hBN and 18 stacks of chalcogenides, measured by Raman scattering or pump and probe, the mean shear stiffness was 38% off in a change between two of them, and it met the check's bar only without Bi₂Te₃ (Zhao et al., 2014), which had been set aside beforehand. It was too low in every case, and by 26 to 62% in the tellurides, among them MnBi₂Te₄ (Bartram et al., 2022), the only magnet or ternary, and one crystal's softer direction was threefold off (Froehlicher et al., 2017). Against breathing modes the normal stiffness was too low in 17 of 20 crystals, and most of its error is from Bi₂Te₃ and MnBi₂Te₄, whose measurements others contradict. The gap was 0.15 Å wider on average than 26 bulk crystals' (Crystallography Open Database), or 0.08 Å without the four whose outermost atoms are pnictogens. The work of separation missed its bar, and at 0.19 J/m² off in a change did no better than predicting none.", "properties": {"shear stiffness": {"bar": "met", "least_change_taken_as_resolved": "40%"}, "normal stiffness": {"bar": "missed, with an error in a change of 76% on all 20 crystals, against a bar of 28%, and 104% for predicting no change", "least_change_taken_as_resolved": "80%"}, "gap between the layers": {"bar": "missed, with an error in a change of 0.33 Å, against a bar of 0.15, and 0.64 for predicting no change", "least_change_taken_as_resolved": "0.35 Å"}}, "failed": {"work of separation": "an error in a change of 0.19 J/m², against a bar of 0.10 and 0.19 for predicting no change"}}, "start": "The layers began as they lie in a library's structure of the crystal, which a learned potential had relaxed. The library doesn't list that structure as measured. Their gap began at 2.88 Å. Once relaxed, they were pressed 1.2 Å closer and relaxed again, which led to the same energy, within 0.002 J/m².", "spins": "The calculation has no spin polarisation.", "k_mesh": [10, 10], "values": {"normal_stiffness_GPa_per_nm": 56.1, "breathing_mode_per_cm": 27.6, "breathing_mode_share_of_rigid_motion": 1.0, "shear_stiffness_GPa_per_nm": 23.1, "shear_modes_per_cm": [17.7, 17.7], "gap_between_outermost_nuclei_angstrom": 2.785, "nearest_atoms": "Te–Te", "nearest_distance_angstrom": 4.0, "work_of_separation_J_per_m2": 0.358, "rigid_pull_angstrom_and_J_per_m2": [[-0.3595, 0.0491], [-0.1795, 0.0106], [0.0005, 0.0], [0.1805, 0.0081], [0.3605, 0.0281], [0.5405, 0.0547], [0.7205, 0.0842], [0.9005, 0.1142], [1.0805, 0.143]], "one_layer_as_it_lies_in_the_joint": {"method": "HSE06 plus r²SCAN's spin–orbit shift", "band_gap_eV": 1.3}, "bilayer": {"method": "HSE06 plus r²SCAN's spin–orbit shift", "band_gap_eV": 1.23}}, "structure_before_relaxing": {"lattice_angstrom": [[5.8311, 0.0, 0.0], [0.0, 5.8311, 0.0], [0.0, 0.0, 25.92]], "symbols": ["Cu", "W", "Te", "Te", "Te", "Te", "Cu", "Cu", "W", "Te", "Te", "Te", "Te", "Cu"], "positions_angstrom": [[0.0, 2.916, 9.938], [0.0, 0.0, 9.938], [4.385, 1.446, 8.357], [1.446, 4.385, 8.357], [1.446, 1.446, 11.518], [4.385, 4.385, 11.518], [2.916, 0.0, 9.938], [2.916, 0.0, 15.982], [2.916, 2.916, 15.982], [1.47, 4.361, 14.402], [4.361, 1.47, 14.402], [4.361, 4.361, 17.563], [1.47, 1.47, 17.563], [0.0, 2.916, 15.982]], "layer": [0, 0, 0, 0, 0, 0, 0, 1, 1, 1, 1, 1, 1, 1]}, "structure": {"lattice_angstrom": [[5.7358, 0.0, 0.0], [0.0, 5.7358, 0.0], [0.0, 0.0, 25.92]], "symbols": ["Cu", "W", "Te", "Te", "Te", "Te", "Cu", "Cu", "W", "Te", "Te", "Te", "Te", "Cu"], "positions_angstrom": [[0.0, 2.868, 9.998], [0.0, 0.0, 9.982], [4.291, 1.445, 8.431], [1.445, 4.291, 8.431], [1.433, 1.433, 11.567], [4.303, 4.303, 11.567], [2.868, 0.0, 9.998], [2.868, 0.0, 15.921], [2.868, 2.868, 15.937], [1.435, 4.301, 14.352], [4.301, 1.435, 14.352], [4.313, 4.313, 17.488], [1.423, 1.423, 17.488], [0.0, 2.868, 15.921]], "layer": [0, 0, 0, 0, 0, 0, 0, 1, 1, 1, 1, 1, 1, 1]}, "run_times": ["r²SCAN+rVV10 relaxation of the lattice in the DFT code, 2 runs (14 atoms): 153 to 239 s each on 16 vCPUs (AMD EPYC, Intel Xeon).", "r²SCAN+rVV10 relaxation, 3 runs (7 to 14 atoms): 13 to 85 s each on 16 vCPUs (AMD EPYC).", "r²SCAN+rVV10 single points, 7 runs (14 atoms): 23 to 700 s each on 16 vCPUs (AMD EPYC).", "r²SCAN+rVV10 band edges, 4 runs (7 to 14 atoms): 5 to 32 s each on 16 vCPUs (AMD EPYC).", "r²SCAN spin–orbit band edges (7 atoms): 122 s on 16 vCPUs (Intel Xeon).", "HSE06 band edges, 2 runs (7 to 14 atoms): 42 to 74 s each on 16 vCPUs (AMD EPYC).", "r²SCAN spin–orbit band edges (14 atoms): 122 s on 60 vCPUs (Intel Xeon)."]}